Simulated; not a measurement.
{"formula": "Sr2Pt3AgZn4", "space_group": "P-4m2", "property": "Bader charges", "method": {"name": "r²SCAN, with Bader's analysis of the density", "program": "our DFT code", "known_error": "In our tests on over 100 crystals, our DFT code's and VASP's mean charges of an element differed by 0.01 e in the median, and by about 0.3 e at most, in perchlorates, where our DFT code's match a calculation with all the electrons."}, "notes": ["Sites are numbered by element in the order of the structure's list, and are given only where an element's atoms differ by 0.05 e or more.", "A Bader charge is not an oxidation state: in a salt it's usually smaller, and in an alloy it also counts how the atoms share the space.", "Our own script averages the atoms' charges, and gives any maximum of the density on a bond between two like atoms of a non-metal or metalloid to those atoms.", "Electrons between the atoms, as in an electride, count as an atom's unless the density has a maximum there.", "The values leave out spin–orbit coupling."], "values": {"mean_charges_e": {"Sr": 1.44, "Pt": -1.25, "Ag": -0.27, "Zn": 0.29}, "charges_of_unlike_sites_e": {"Pt1": -1.09, "Pt2": -1.33, "Zn1": 0.34, "Zn2": 0.36, "Zn3": 0.22}, "mean_basin_volumes_Å3": {"Sr": 18.3, "Pt": 27.3, "Ag": 20.8, "Zn": 14.9}}, "structure": {"cell": {"a": 4.351, "c": 10.504}, "sites": [["Sr", "2g", 0, 0.5, 0.2536], ["Pt", "1a", 0, 0, 0], ["Pt", "2g", 0, 0.5, 0.6293], ["Ag", "1b", 0.5, 0.5, 0], ["Zn", "1c", 0.5, 0.5, 0.5], ["Zn", "1d", 0, 0, 0.5], ["Zn", "2g", 0, 0.5, 0.8679]], "relaxed_in": "r²SCAN", "starting_structure": "a calculated one from the Alexandria database"}, "ground_state": {"method": "r²SCAN", "program": "our DFT code", "energy_above_hull_meV_per_atom": 8, "magnetic_order": "none"}, "run_times": {"this_property": ["Our DFT code, r²SCAN single point with Bader charges (10 atoms, 432 k-points): 43 s on 4 vCPUs (AMD EPYC)."]}}